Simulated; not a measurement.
{"formula": "NaLiCaBr4", "space_group": "Imma", "property": "relaxed structure and formation energy", "method": {"name": "r²SCAN+rVV10", "program": "dft"}, "notes": ["A learned potential took the relaxation's first steps, and DFT finished it. No distortion of lower symmetry was looked for, except any that an order of spins or orbitals brings, so the crystal may be unstable against one.", "The hull is built from a list of measured and predicted phases of these elements, in the same method. Most of those were relaxed by a learned potential and then loosely by DFT, which in a few left the potential's cell as it was.", "A label such as Br1 counts that element's sites, in the structure's order.", "The formation energy is relative to bcc Na, bcc Li, fcc Ca and solid Br₂.", "Our list of phases has no other structure of this formula, so none was compared.", "The gap of a halide in r²SCAN+rVV10 is typically 25 to 35% too narrow, by our tests."], "values": {"formation_energy_eV_per_atom": -1.983, "energy_above_hull_meV_per_atom": 12, "cohesive_energy_eV_per_atom": 3.54, "band_gap_eV": 5.18, "gap_is_direct": true, "least_direct_gap_eV": 5.18, "density_g_per_cm3": 3.25, "volume_Å3_per_atom": 28.45, "magnetic_order": "none", "dimensions_of_bonding": 3, "is_polar": false, "nearest_neighbours_Å": {"Li–Br": 2.52, "Ca–Br": 2.86, "Na–Br": 2.9}, "neighbours": {"Na": "6 Br (4 at 2.90 and 2 at 2.93 Å) [NaBr₆ octahedron]", "Li": "4 Br (2 at 2.52 and 2 at 2.61 Å) [LiBr₄ tetrahedron, angles 104 to 115°]", "Ca": "6 Br (2 at 2.86 and 4 at 2.90 Å) [CaBr₆ octahedron]", "Br1": "1 Li at 2.52 Å, 1 Ca at 2.86 Å and 2 Na at 2.90 Å", "Br2": "1 Li at 2.61 Å, 2 Ca at 2.90 Å and 1 Na at 2.93 Å"}, "lowest_mixture_of_other_formulas": [{"formula": "CaBr2", "space_group": "R-3m", "share_of_atoms": 0.429, "formation_energy_eV_per_atom": -2.298, "structure_is_from": "Alexandria"}, {"formula": "LiBr", "space_group": "Fm-3m", "share_of_atoms": 0.286, "formation_energy_eV_per_atom": -1.736, "structure_is_from": "the Materials Project"}, {"formula": "NaBr", "space_group": "Fm-3m", "share_of_atoms": 0.286, "formation_energy_eV_per_atom": -1.8, "structure_is_from": "the Materials Project"}], "energy_above_that_mixture_meV_per_atom": 12}, "structure": {"cell": {"a": 8.132, "b": 8.394, "c": 11.669}, "sites": [["Na", "4c", 0.25, 0.25, 0.25], ["Li", "4e", 0, 0.25, 0.6393], ["Ca", "4a", 0, 0, 0], ["Br", "8h", 0, 0.0036, 0.2451], ["Br", "8i", 0.2466, 0.25, 0.9985]], "relaxed_in": "r²SCAN+rVV10", "before_relaxation": {"source": "a calculated one from the Alexandria database", "space_group": "Imma", "cell": {"a": 8.266, "b": 8.554, "c": 11.937}, "sites": [["Na", "4c", 0.25, 0.25, 0.25], ["Li", "4e", 0, 0.25, 0.6402], ["Ca", "4a", 0, 0, 0], ["Br", "8h", 0, 0.0023, 0.2425], ["Br", "8i", 0.2441, 0.25, 0.9984]]}}, "notes_on_the_results": {"notes": ["Through its 6 Br, Na shares edges with 2 Na and 4 Ca, and corners with 6 Li. Through its 4 Br, Li shares corners with 6 Na and 6 Ca. Through its 6 Br, Ca shares edges with 4 Na and 2 Ca, and corners with 6 Li.", "The CaBr₂ in the mixture lies 7 meV per atom below a measured form, which is in space group Pnnm (COD 4031227).", "No moments survive from a start with parallel spins.", "The band gap is direct, at Γ."], "on_the_method": {"known_error": "On compounds with a large volume per atom in our tests, it missed measured formation enthalpies by 0.06 eV per atom and volumes by 1.7% on average. Its competing phases and elements may have used any of our builds. Put on one zero, their energies agreed within 0.13 meV per atom in nine of ten, but about one magnetic run in fifty ended in another state."}}, "run_times": {"relaxation_and_ground_state": ["The learned potential PET-MAD, first guess at the structure, which DFT may not use (14 atoms): 13 s on 4 vCPUs (AMD EPYC).", "r²SCAN+rVV10 single point (14 atoms, 3×3×3 k-mesh, spin-polarised): 12 s on 4 vCPUs (Intel Xeon).", "r²SCAN+rVV10 single point (14 atoms, 5×5×5 k-mesh): 5 s on 16 vCPUs (Intel Xeon).", "r²SCAN+rVV10 relaxation (14 atoms, 3×3×3 k-mesh, 5 steps): 11 s on 16 vCPUs (Intel Xeon).", "r²SCAN+rVV10 single point with band energies (14 atoms, 3×3×3 k-mesh, bands at 55 k-points): 11 s on 16 vCPUs (Intel Xeon).", "r²SCAN+rVV10 single point with band energies (14 atoms, 3×3×3 k-mesh, bands at 4 k-points): 15 s on 4 vCPUs (Intel Xeon).", "Together these used 9.9 vCPU-minutes."]}}